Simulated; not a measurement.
{"formula": "Al", "space_group": "P6_3/mmc", "property": "dilute substitutional solute", "of": {"solute": "Mn"}, "method": {"name": "r²SCAN supercell, relaxed in a fixed cell and corrected for its strain", "program": "dft", "known_error": "In pure non-magnetic metals, plain r²SCAN missed 22 measured heats of solution by 0.13 eV on average and up to 0.5, 32 changes of volume by 0.6 Å³ and up to 3.8, with transition metals' the worst, and 18 bindings with a vacancy by 0.07 eV and up to 0.2, and all three heats at saturation were 0.3 to 0.7 eV too high."}, "notes": ["One atom of Mn took the place of one of Al in a supercell of 48 atoms that repeats every 9.3 Å, and the atoms were relaxed in the fixed cell."], "caution": "The crystal's structure or ground state is in some doubt; see the notes after the results.", "structure": {"cell": {"a": 2.818, "c": 4.658}, "sites": [["Al", "2c", "1/3", "2/3", 0.25]], "relaxed_in": "r²SCAN", "starting_structure": "a calculated one from the Materials Cloud three-dimensional crystals database, as copied in the data set Massive Atomic Diversity"}, "values": {"replaces": "Al", "heat_of_solution_from_its_element_eV": -0.54, "the_same_with_the_replaced_atom_put_in_its_reference_form_eV": -0.58, "heat_of_solution_at_saturation_eV": null, "change_of_volume_Å3_per_solute_atom": -5.0, "solute_moment_μB": 3.5}, "ground_state": {"method": "r²SCAN", "program": "dft", "energy_above_hull_meV_per_atom": 39, "magnetic_order": "none"}, "notes_on_the_results": {"notes": ["Its heat of solution is −0.54 eV, counted from antiferromagnetic δ-Mn (space group Im-3m, lower in r²SCAN than its usual form), so dissolving it gives off heat. At saturation the heat is 0.38 eV, with a chemical potential, counted from the element at 0 K, of −0.93 eV for Mn, in equilibrium with elemental Al and solid Mn₃Al₁₀ from the Materials Project. The higher the heat at saturation, the less dissolves. The host lies 39 meV per atom above the reference form of its element. The replaced atom is counted as joining the host itself, but the solute's chemical potential at saturation is the one beside that form, so where a compound sets it, that heat is lower than it would be beside the host. The heat at saturation isn't settled for this form of the host, and is only for information.", "Relaxing moves the nearest atoms: 12 Al by 0.04 Å inwards. The Mn stays on the site, and as nearest neighbours has 12 Al at 2.78 to 2.81 Å. By the cell's stress and the host's bulk modulus, each atom of Mn would shrink the crystal by 5.0 Å³, or 32% of a mean atom's volume. The Mn has a moment of 3.47 μB. A real solute's may fluctuate or be screened, which this calculation can't show, and its size and heat depend on it. The cell has a net moment of 3.30 μB, along the solute's.", "No site between the atoms was calculated. The cell was relaxed again after the Mn had been pushed 0.3 Å off its place, so that no symmetry could hold it. That gained no more than 0.02 eV. A lower form may still have been missed. Zero-point motion and the entropy of vibrations are left out.", "The remaining notes are on the crystal's structure and ground state.", "Another structure of this formula, a measured one (COD 9012002) in space group Fm-3m, lies 38 meV per atom below the crystal."]}, "run_times": {"this_property": ["Choice of a supercell: 3 s on 16 vCPUs (AMD EPYC).", "r²SCAN single point, 3 runs (2 atoms, 6,048 k-points): 6 s each on 4 vCPUs (AMD EPYC), summing to 18 s.", "r²SCAN single point, 2 runs (48 atoms, spin-polarised): 18 s (3×3×3 k-mesh) and 56 s (252 k-points) on 16 vCPUs (AMD EPYC).", "r²SCAN relaxation in a fixed cell, 4 runs (48 atoms, 3×3×3 k-mesh): from 19 s (4 steps) to 62 s (spin-polarised, 5 steps) on 16 vCPUs (AMD EPYC), summing to 2.1 min.", "Together these used 55 vCPU-minutes.", "Its runs, timed or not, include those on the perfect crystal, but not any shared ones behind its elements' energies and its competing phases."]}}